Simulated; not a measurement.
{"formula": "BaAg2Sn2", "space_group": "P4/nmm", "property": "electric field gradients and quadrupole couplings", "method": {"name": "r²SCAN", "program": "dft", "known_error": "In our tests on 74 crystals, 83 quadrupole couplings of various elements lay typically 10% from the measured ones, and within 25% four times in five, though small ones can be far off."}, "notes": ["The gradients are for atoms at rest. Vzz is the tensor's principal value of largest size. A coupling is the size of eQVzz/h, for the isotope's tabulated quadrupole moment Q (Stone, IAEA, INDC(NDS)-0833, 2021). A site's number counts its element's sites in the structure's order.", "Spin–orbit coupling is left out, which can move the gradients at and beside Sn. In our tests it moved some heavy elements' by next to nothing, and Bi's in Bi₂Se₃ by over half."], "structure": {"origin_choice": 2, "cell": {"a": 4.823, "c": 11.547}, "sites": [["Ba", "2c", 0.25, 0.25, 0.2446], ["Ag", "2a", 0.75, 0.25, 0], ["Ag", "2c", 0.25, 0.25, 0.6339], ["Sn", "2b", 0.75, 0.25, 0.5], ["Sn", "2c", 0.25, 0.25, 0.8745]], "relaxed_in": "r²SCAN", "starting_structure": "a calculated one from the Open Quantum Materials Database"}, "values": {"sites": {"Ba": {"Vzz_1e21_V_per_m2": 2.86, "asymmetry": 0.0, "Vzz_axis": "along c", "isotope": "137Ba", "quadrupole_coupling_size_MHz": 16.3, "highest_NQR_line_MHz": 8.16}, "Ag1": {"Vzz_1e21_V_per_m2": -0.32, "asymmetry": 0.0}, "Ag2": {"Vzz_1e21_V_per_m2": -1.53, "asymmetry": 0.0}, "Sn1": {"Vzz_1e21_V_per_m2": -16.3, "asymmetry": 0.0}, "Sn2": {"Vzz_1e21_V_per_m2": 3.54, "asymmetry": 0.0}}}, "ground_state": {"method": "r²SCAN", "program": "dft", "energy_above_hull_meV_per_atom": 26, "magnetic_order": "none"}, "notes_on_the_results": {"notes": ["At Ag1, Ag2, Sn1 and Sn2, a coarser mesh of k-points may change the gradient by up to a quarter, or by 0.04 × 10²¹ V/m² where it is small.", "The remaining notes are on the crystal's structure and ground state.", "The crystal lies 26 meV per atom above another structure of this formula, a measured one (COD 7209364) in space group I4/mmm."]}, "run_times": {"this_property": ["r²SCAN single point with electric field gradients, 2 runs (10 atoms): 11 s (1,440 k-points) and 20 s (726 k-points) on 16 vCPUs."]}}